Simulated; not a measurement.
{"formula": "Sr2YTaO6", "space_group": "C2/m", "property": "relaxed structure and formation energy", "method": {"name": "r²SCAN", "program": "dft", "known_error": "On oxides and halides in our tests, it missed measured formation enthalpies by 0.07 eV per atom and volumes by 1% on average. Its competing phases and elements may have used any of our builds. Put on one zero, their energies agreed within 0.13 meV per atom in nine of ten, but about one magnetic run in fifty ended in another state."}, "notes": ["A learned potential took the relaxation's first steps, and DFT finished it. No distortion of lower symmetry was looked for, except any that an order of spins or orbitals brings, so the crystal may be unstable against one.", "The values with spin–orbit coupling rest on a further run, with no atom moved. All the others leave it out.", "The hull is built from a list of measured and predicted phases of these elements, in the same method. Most of those were relaxed by a learned potential and then loosely by DFT, which in a few left the potential's cell as it was.", "In our tests the cohesive energies of 22 transition metals missed by 0.4 eV per atom on average, and a compound carries its elements' errors in proportion.", "A label such as O1 counts that element's sites, in the structure's order.", "The formation energy is relative to fcc Sr (ferromagnetic in r²SCAN, unlike the real metal; the moments lower that metal by about 8 meV per Sr atom), hcp Y (ferromagnetic in r²SCAN, unlike the real metal; the moments lower that metal by about 40 meV per Y atom), bcc Ta and O₂ molecules.", "In a wide-gap oxide of Ti, V, Nb, Ta, Mo or W, the gap in r²SCAN is typically 0 to 15% below the measured edge of absorption, by our tests."], "caution": "Some of these results are doubtful; see the notes after them.", "structure": {"cell": {"a": 10.05, "b": 5.848, "c": 5.878, "beta": 125.07}, "sites": [["Sr", "4i", 0.2481, 0, 0.7352], ["Y", "2a", 0, 0, 0], ["Ta", "2d", 0, 0.5, 0.5], ["O", "4i", 0.2665, 0, 0.1781], ["O", "8j", 0.0493, 0.2617, 0.316]], "relaxed_in": "r²SCAN", "before_relaxation": {"source": "a calculated one from the Alexandria database", "space_group": "C2/m", "cell": {"a": 10.136, "b": 5.908, "c": 5.92, "beta": 124.96}, "sites": [["Sr", "4i", 0.2481, 0, 0.7339], ["Y", "2a", 0, 0, 0], ["Ta", "2d", 0, 0.5, 0.5], ["O", "4i", 0.2668, 0, 0.1768], ["O", "8j", 0.0502, 0.2619, 0.3167]]}}, "values": {"formation_energy_eV_per_atom": -3.462, "energy_above_hull_meV_per_atom": 7, "cohesive_energy_eV_per_atom": 6.73, "band_gap_eV": 4.34, "gap_is_direct": false, "least_direct_gap_eV": 4.45, "density_g_per_cm3": 6.36, "volume_Å3_per_atom": 14.14, "magnetic_order": "none", "formation_energy_with_spin_orbit_eV_per_atom": -3.461, "band_gap_with_spin_orbit_eV": 4.3, "least_direct_gap_with_spin_orbit_eV": 4.38, "dimensions_of_bonding": 3, "is_polar": false, "nearest_neighbours_Å": {"Ta–O": 1.99, "Y–O": 2.23, "Sr–O": 2.5}, "neighbours": {"Sr": "12 O (5 at 2.50 to 2.62 and 7 at 2.99 to 3.38 Å) [distorted SrO₁₂ cuboctahedron]", "Y": "6 O (4 at 2.23 and 2 at 2.25 Å) [YO₆ octahedron, angles 87 to 93°]", "Ta": "6 O (4 at 1.99 and 2 at 2.00 Å) [TaO₆ octahedron]", "O1": "1 Ta at 2.00 Å, 1 Y at 2.25 Å and 3 Sr (1 at 2.50 and 2 at 2.99 Å)", "O2": "1 Ta at 1.99 Å, 1 Y at 2.23 Å and 4 Sr (2 at 2.60 to 2.62 and 2 at 3.21 to 3.30 Å)"}, "shortest_distances_of_other_pairs_Å": {"Sr–Ta": 3.51, "Sr–Y": 3.54}, "lowest_mixture_of_other_formulas": [{"formula": "Sr4Ta2O9", "space_group": "P2_1/c", "share_of_atoms": 0.75, "formation_energy_eV_per_atom": -3.276, "structure_is_from": "Alexandria"}, {"formula": "Y2O3", "space_group": "Ia-3", "share_of_atoms": 0.25, "formation_energy_eV_per_atom": -3.871, "structure_is_from": "the Materials Project"}], "energy_above_that_mixture_meV_per_atom": -37}, "measured": ["Measured on Sr2YTaO6 (P21/c): band gap 4.7 eV (powder, diffuse reflectance).", "Measured on Sr2YTaO6 (P21/c): optical gap 4.7 eV (at room temperature, from the onset of optical absorption).", "Measured on Sr2YTaO6 (P21/c): volume 14.04 Å³/atom (293 K, diffraction)."], "notes_on_the_results": {"notes": ["Through its 12 O, Sr shares faces with 6 Sr, 4 Y and 4 Ta, and corners with 12 Sr. Through its 6 O, Y shares faces with 8 Sr, and corners with 6 Ta. Through its 6 O, Ta shares faces with 8 Sr, and corners with 6 Y.", "The crystal lies 7 meV per atom above another structure of this formula, a measured one (COD 2100266) in space group P2_1/c. That structure has a formation energy of −3.470 eV per atom and 14.1 Å³ per atom, and is listed with 20 atoms in its primitive cell. On its own mesh of k-points, that structure's gap is 4.4 eV in r²SCAN.", "No moments survive from a start with parallel spins.", "The band gap is indirect, from the zone-boundary point k = (1, 0, 0) to Γ. The least direct gap lies at Γ. Here k is in the reciprocal axes of the conventional cell."]}, "run_times": {"relaxation_and_ground_state": ["The learned potential PET-MAD, first guess at the structure, which DFT may not use (10 atoms): 16 s on 4 vCPUs (AMD EPYC).", "r²SCAN single point, 3 runs (10 atoms): from 7 s (48 k-points) to 11 s (300 k-points) on 4 vCPUs (AMD EPYC), summing to 26 s.", "r²SCAN relaxation (10 atoms, 4×4×4 k-mesh, 4 steps): 12 s on 4 vCPUs (AMD EPYC).", "r²SCAN single point with band energies, 2 runs (10 atoms, 4×4×4 k-mesh): 10 s (bands at 38 k-points) and 14 s (bands at 134 k-points) on 4 vCPUs (AMD EPYC).", "r²SCAN+SOC single point with band energies (10 atoms, 48 k-points, bands at 12 k-points): 7 s on 16 vCPUs (AMD EPYC).", "Together these used 7.1 vCPU-minutes."]}}